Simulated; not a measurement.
{"formula": "ZnGaAl2", "space_group": "P6_3/mmc", "property": "plasma frequency and Fermi velocity", "method": {"name": "r²SCAN", "program": "The DFT code and BoltzTraP2 26.3.1", "known_error": "In our tests on 28 metals, its plasma frequencies missed the measured ones by 13% in the median and were mostly too high, most of all in the magnets Fe and FeSn, at 1.7 and 2.6 times the measured."}, "notes": ["BoltzTraP2 interpolated the bands from 408 irreducible k-points. The sums over the Fermi surface are at 300 K, without spin–orbit coupling. The plasma frequency is Drude's, unscreened. All electrons are taken to have one mean free path λ, which isn't calculated. Correlations that make electrons heavier are left out."], "structure": {"cell": {"a": 2.861, "c": 17.856}, "sites": [["Zn", "2c", "1/3", "2/3", 0.25], ["Ga", "2a", 0, 0, 0], ["Al", "4f", "1/3", "2/3", 0.6273]], "relaxed_in": "r²SCAN", "starting_structure": "a calculated one from the Alexandria database"}, "values": {"plasma_frequency_eV": 9.91, "rms_fermi_velocity_1e5_m_per_s": 13.7, "resistivity_times_mean_free_path_1e-16_ohm_m2": 7.33, "lowest_plasma_frequency_eV": 9.32, "highest_plasma_frequency_eV": 10.98, "resistivity_times_mean_free_path_along_best_axis_1e-16_ohm_m2": 6.66, "resistivity_times_mean_free_path_along_worst_axis_1e-16_ohm_m2": 7.71}, "ground_state": {"method": "r²SCAN", "program": "dft", "energy_above_hull_meV_per_atom": 62, "magnetic_order": "none"}, "notes_on_the_results": {"notes": ["The plasma frequency is 9.32 eV in the ab plane and 10.98 along c, with a root mean square of 9.91. On their own k-mesh, these sums have 0.32 states per eV and atom at the Fermi level.", "The resistivity times λ is 7.71 × 10⁻¹⁶ Ω m² in the ab plane and 6.66 along c, with a harmonic mean of 7.33."]}, "run_times": {"this_property": ["r²SCAN single point with band energies, 2 runs (8 atoms, 588 k-points): 15 s (bands at 60 k-points) and 19 s (bands at 168 k-points) on 4 vCPUs (Intel Xeon).", "r²SCAN single point with band energies, 3 runs (8 atoms, 588 k-points): from 10 s (bands at 408 k-points) to 17 s (bands at 320 k-points) on 16 vCPUs (Intel Xeon), summing to 37 s.", "BoltzTraP2, band interpolation and Boltzmann transport, 3 runs (8 atoms): from 15 s (8 bands, 60 irreducible k-points) to 21 s (9 bands, 168 irreducible k-points) on 4 vCPUs (AMD EPYC), summing to 55 s.", "Together these used 16 vCPU-minutes."]}}